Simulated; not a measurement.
{"formula": "BaMgGa3", "space_group": "I-4m2", "property": "electric field gradients and quadrupole couplings", "method": {"name": "r²SCAN", "program": "dft", "known_error": "In our tests on 74 crystals, 83 quadrupole couplings of various elements lay typically 10% from the measured ones, and within 25% four times in five, though small ones can be far off."}, "notes": ["The gradients are for atoms at rest. Vzz is the tensor's principal value of largest size. A coupling is the size of eQVzz/h, for the isotope's tabulated quadrupole moment Q (Stone, IAEA, INDC(NDS)-0833, 2021). A site's number counts its element's sites in the structure's order."], "caution": "Some of these results are doubtful; see the notes after them.", "values": {"sites": {"Ba": {"Vzz_1e21_V_per_m2": 6.22, "asymmetry": 0.0, "isotope": "137Ba", "quadrupole_coupling_size_MHz": 35.5, "highest_NQR_line_MHz": 17.7}, "Mg": {"Vzz_1e21_V_per_m2": -1.39, "asymmetry": 0.0, "isotope": "25Mg", "quadrupole_coupling_size_MHz": 6.69, "highest_NQR_line_MHz": 2.01}, "Ga1": {"Vzz_1e21_V_per_m2": -2.82, "asymmetry": 0.0, "Vzz_axis": "along c", "isotope": "69Ga", "quadrupole_coupling_size_MHz": 11.7, "highest_NQR_line_MHz": 5.84}, "Ga2": {"Vzz_1e21_V_per_m2": -3.91, "asymmetry": 0.61, "Vzz_axis": "at right angles to c", "isotope": "69Ga", "quadrupole_coupling_size_MHz": 16.2, "highest_NQR_line_MHz": 8.58}}}, "structure": {"cell": {"a": 4.543, "c": 11.481}, "sites": [["Ba", "2a", 0, 0, 0], ["Mg", "2c", 0, 0.5, 0.25], ["Ga", "2d", 0, 0.5, 0.75], ["Ga", "4e", 0, 0, 0.3854]], "relaxed_in": "r²SCAN", "starting_structure": "a calculated one from the Alexandria database"}, "ground_state": {"method": "r²SCAN", "program": "dft", "energy_above_hull_meV_per_atom": 0, "magnetic_order": "none"}, "notes_on_the_results": {"notes": ["By Löwdin's projections, Ga1's p orbital along the axis of Vzz holds 0.74 electrons, and the two across it 0.75 each on average; Ga2's p orbital along the axis of Vzz holds 0.98 electrons, and the two across it 0.74 each on average. These counts move charge from anions to cations, so they compare only between sites with like neighbours, and to about 0.03 electron. In our tests such counts followed large changes of a gradient, but not always those of about 10%.", "At Ba and Mg, a coarser mesh of k-points may change the gradient by up to a quarter, or by 0.04 × 10²¹ V/m² where it is small."]}, "run_times": {"this_property": ["r²SCAN single point with electric field gradients (5 atoms, 3,888 k-points): 12 s on 16 vCPUs (AMD EPYC).", "r²SCAN single point with electric field gradients (5 atoms, 1,600 k-points): 23 s on 4 vCPUs (AMD EPYC).", "r²SCAN single point (5 atoms, 864 k-points): 21 s on 4 vCPUs (AMD EPYC).", "Together these used 6.1 vCPU-minutes."]}}